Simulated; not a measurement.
{"formula": "CaYCuTeSe2", "space_group": "Cmcm", "property": "point defect", "of": {"defect": "Cr on Cu's site"}, "method": {"name": "r²SCAN+rVV10 supercell at one k-point, searched from several starting structures in PBEsol, corrected for its size, and set against HSE06's band edges", "program": "VASP 6.6.1, with our DFT code for the band edges and the permittivity, and pydefect 0.10.1 for the correction", "known_error": "Twenty-nine levels of Ti to Cu, nearly all in tetrahedral semiconductors, were 0.2 eV from measured ones on average, but both in gaps of over 3.5 eV were 0.8 too high; formation energies were 0.5 eV off for Schottky and Frenkel pairs, nearly all in halides, and a like calculation of neutral oxygen vacancies was 0.8 eV off."}, "notes": ["Charges from +3 to −3 were calculated, in a supercell of 60 atoms whose images lie 11.1 Å apart. There, at one mean-value k-point, away from Γ, VASP relaxed 38 defect structures with PBEsol, and then, with r²SCAN+rVV10, the best at each charge that the defect held. A relaxation stops, often at its first step in the second functional, once it is predicted to gain under 4 meV more in the first or 8 meV in the second, and that gain is counted. One that runs out of steps may have up to 50 meV left. The size correction (after Kumagai and Oba) uses a static permittivity of 13.1 to 17.3 by axis.", "The remaining notes are on the crystal's structure and ground state.", "r²SCAN+rVV10 puts Cu's and Ag's filled d levels too high, so such a compound's gap is typically 0.6 to 1.1 eV too narrow, and can close."], "caution": "Some of these results are doubtful; see the notes after them.", "values": {"host_band_gap_eV": 1.47, "stable_charges": [1, 0], "further_charges_may_be_stable": true, "transition_levels": [{"charges": "+1/0", "above_valence_band_eV": 0.33, "below_conduction_band_eV": 1.14}], "formation_energy_with_fermi_level_at_valence_band_top_eV": {"+2": 1.12, "+1": 1.07, "0": 1.4}, "formation_energy_with_fermi_level_in_mid_gap_eV": 1.4, "growth_for_these_energies": {"favours_the_defect": "most", "chemical_potentials_from_elements_at_0_K_eV": {"Cr": -0.98, "Cu": 0.0}, "in_equilibrium_with": ["the phases into which the crystal would decompose, in its place", "elemental Cu", "solid Cu₇Te₄ from OQMD", "solid CuCr₂Te₄ from the Materials Project"]}, "unpaired_electrons": {"+1": 4, "0": 5}, "capture_of_a_carrier": {"charge_before": 1, "captures": "electron", "zero_phonon_line_eV": 1.14, "relaxation_energy_eV": 0.26, "mean_phonon_energy_meV": 20, "huang_rhys_factor": 12.8, "classical_barrier_to_nonradiative_capture_eV": 0.74, "emission_peak_if_radiative_eV": 0.88, "emission_width_at_300_K_eV": 0.28}}, "structure": {"cell": {"a": 4.034, "b": 13.549, "c": 11.07}, "sites": [["Ca", "4c", 0, 0.2187, 0.25], ["Y", "4a", 0, 0, 0], ["Cu", "4c", 0, 0.5242, 0.25], ["Te", "4c", 0, 0.9013, 0.25], ["Se", "8f", 0, 0.3648, 0.5766]], "relaxed_in": "r²SCAN+rVV10", "starting_structure": "a calculated one from the Open Quantum Materials Database"}, "ground_state": {"method": "r²SCAN+rVV10", "program": "our DFT code", "energy_above_hull_meV_per_atom": 41, "magnetic_order": "none"}, "notes_on_the_results": {"notes": ["Aligned by the mean electrostatic potential, HSE06's valence-band top lies 0.36 eV below r²SCAN+rVV10's, and its conduction-band bottom 0.11 eV above r²SCAN+rVV10's, whose gap is 1.00 eV with the supercell's settings. These values leave out spin–orbit coupling, which narrows the ground state's gap by 0.07 eV. Unless it is said below, a deep level stays put while those edges move, so its depth changes by that edge's shift.", "At a charge of +1, with four unpaired electrons and 92% of the atoms' spin on one Cr, it has 2 Se at 2.50 Å and 2 Te at 2.65 Å, where Cu had 2 Se at 2.44 Å and 2 Te at 2.62 Å. At a charge of 0, with five unpaired electrons and 92% of the atoms' spin on one Cr, it has 2 Se at 2.53 Å and 2 Te at 2.68 Å, where Cu had 2 Se at 2.44 Å and 2 Te at 2.62 Å.", "These energies put the crystal 41 meV per atom above its competing phases of other formulas, so it is taken as level with them, which narrows the chemical potentials' range or fixes them.", "At a charge of +1 the defect can capture an electron from the conduction-band bottom, which frees 1.14 eV. The atoms then move, by 2.2 amu^½ Å in mass-weighted distance, and give 0.26 eV to phonons, so the emission peaks at 0.88 eV. Of that relaxation, 0.12 eV is the correction for the cell's size, mostly for the ions' polarisation beyond it. The motion and its forces are only those within the cell. By the forces that set off that motion, the phonons' mean energy is 20 meV, and so the Huang–Rhys factor is 13. That makes the band 0.17 eV wide at half its height in the cold, and 0.28 eV at 300 K. The two states' parabolas cross 0.74 eV up, which is the classical barrier to capture without light. Any error in HSE06's gap passes into these energies. Stiff modes rule the phonons' mean energy, so the Huang–Rhys factor is a lower bound. This isn't the light of a transition within Cr's own d or f shells, which wasn't calculated. In our tests in GaN, this method's emission peaks were 0.15 to 0.9 eV too low.", "Where Cr has a partly filled d or f shell, its levels are less sure, since r²SCAN misplaces such a shell. At a charge of −1 a state with four unpaired electrons lay lowest in PBEsol, but had some of its charge in a band. So the one that was kept, with two unpaired electrons, may be an excited state, and that charge more stable than it seems.", "With the Fermi level at the valence-band top, the formation energy is 4.27 eV at a charge of −1, 6.36 eV at −2 and 9.29 eV at −3. By these runs those charges are never stable, and in a larger cell the defect may not keep them.", "At a charge of +2, where it isn't stable, the last carriers may be the band's own, which only so small a cell holds near the defect. The level (+1/0) lies inside r²SCAN's own valence band, and would leave the gap if it moved with that edge to HSE06's. Only the nearest neighbours are listed, so longer bonds may be left out."]}, "run_times": {"this_property": ["Our DFT code, r²SCAN single point, 2 runs (12 atoms): 12 s (40 k-points) and 36 s (144 k-points) on 4 vCPUs (AMD EPYC).", "Our DFT code, r²SCAN single point with band energies, 2 runs (12 atoms, 40 k-points): 16 s (bands at 4 k-points) and 27 s (bands at 52 k-points) on 4 vCPUs (AMD EPYC).", "Our DFT code, HSE06 single point with band energies (12 atoms, 81 k-points, bands at 1 k-point): 2.6 min on 16 vCPUs (AMD EPYC).", "Our DFT code, r²SCAN single point with band energies (12 atoms, 96 k-points, bands at 4 k-points): 21 s on 4 vCPUs (Intel Xeon).", "Our DFT code, r²SCAN DFPT Γ-point phonons, permittivity and Born charges with their ground state (12 atoms, 96 k-points, further k-points of its own for the field's response): 2.7 min on 16 vCPUs (Intel Xeon).", "pydefect, finite-size charge corrections, 44 runs: 2 to 4 s each on 4 vCPUs, summing to 1.7 min.", "Its runs, timed or not, include those on the perfect crystal, and any on an element, but not those behind its hull of competing phases."]}}